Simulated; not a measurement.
{"formula": "Zr6MnBi2", "space_group": "P-62m", "property": "electric field gradients and quadrupole couplings", "method": {"name": "r²SCAN", "program": "dft", "known_error": "In our tests on 74 crystals, none a known magnet or with a U, 83 quadrupole couplings lay typically 10% from the measured ones, but small ones can be far off, and in four salts with nearly degenerate d orbitals Fe's Mössbauer splittings were mostly 1.6 to 3 times too large."}, "notes": ["The gradients are for atoms at rest. Vzz is the tensor's principal value of largest size. A coupling is the size of eQVzz/h, for the isotope's tabulated quadrupole moment Q (Stone, IAEA, INDC(NDS)-0833, 2021, and for Bi arXiv:2503.19488). A site's number counts its element's sites in the structure's order. The gradients are calculated with harder PAW data than usual, which can change the gradients at elements other than Bi by about a tenth.", "Spin–orbit coupling is left out, which can move the gradients at and beside Bi. In our tests it moved some heavy elements' by next to nothing, and Bi's in Bi₂Se₃ by over half.", "The gradients are those of the magnetic state, whose order, uneven filling of the orbitals or slight distortion can give a site a gradient or an asymmetry that the structure's symmetry forbids. Where it makes a site's atoms differ, the largest is given. An NQR line leaves out the hyperfine field of that order, which would split it.", "The remaining notes are on the crystal's structure and ground state.", "r²SCAN can give a metal moments that are too large, or that the real one lacks, and can choose the wrong order."], "caution": "Some of these results are doubtful; see the notes after them.", "structure": {"cell": {"a": 7.86, "c": 3.814}, "sites": [["Zr", "3f", 0.3935, 0, 0], ["Zr", "3g", 0.7616, 0, 0.5], ["Mn", "1a", 0, 0, 0], ["Bi", "2d", "1/3", "2/3", 0.5]], "relaxed_in": "r²SCAN", "starting_structure": "a calculated one from the Materials Project"}, "values": {"sites": {"Zr1": {"Vzz_1e21_V_per_m2": -6.9, "asymmetry": 0.66, "isotope": "91Zr", "quadrupole_coupling_size_MHz": 29.4, "highest_NQR_line_MHz": 8.21}, "Zr2": {"Vzz_1e21_V_per_m2": -2.44, "asymmetry": 0.34, "isotope": "91Zr", "quadrupole_coupling_size_MHz": 10.4, "highest_NQR_line_MHz": 3.04}, "Mn": {"Vzz_1e21_V_per_m2": 2.55, "asymmetry": 0.07, "isotope": "55Mn", "quadrupole_coupling_size_MHz": 20.4, "highest_NQR_line_MHz": 6.11}, "Bi": {"Vzz_1e21_V_per_m2": 6.06, "asymmetry": 0.01, "Vzz_axis": "along c", "isotope": "209Bi", "quadrupole_coupling_size_MHz": 61.9, "highest_NQR_line_MHz": 10.3}}}, "ground_state": {"method": "r²SCAN", "program": "dft", "energy_above_hull_meV_per_atom": 0, "magnetic_order": "antiferromagnetic"}, "notes_on_the_results": {"notes": ["By Löwdin's projections, Bi's p orbital along the axis of Vzz holds 1.23 electrons, and the two across it 1.27 each on average. These counts move charge from anions to cations, so they compare only between sites with like neighbours, and to about 0.03 electron. In our tests an imbalance of under 0.2 electron followed the gradient poorly.", "At Zr1, Zr2 and Mn, a coarser mesh of k-points may change the gradient by up to a quarter, or by 0.04 × 10²¹ V/m² where it is small."]}, "run_times": {"this_property": ["r²SCAN single point with electric field gradients, 2 runs (18 atoms, spin-polarised, 800 eV cutoff): 6.1 min (240 k-points) and 18 min (468 k-points) on 16 vCPUs (AMD EPYC).", "r²SCAN single point (18 atoms, 312 k-points, spin-polarised): 2.2 min on 16 vCPUs (AMD EPYC).", "Together these used 6.9 vCPU-hours."]}}